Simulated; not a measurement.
{"formula": "Rb3Ca2CdF9", "space_group": "P-3m1", "property": "effective masses", "method": {"name": "r²SCAN without spin–orbit coupling or phonons, as the bare bands' conductivity masses, averaged over each edge's carriers at 300 K", "program": "The DFT code and BoltzTraP2 26.3.1", "known_error": "We have no test on bands as narrow as its holes', whose masses depend strongly on the functional, and whose real carriers often hop as small polarons, while in our tests the electrons' masses of 12 semiconductors were 8% off HSE06's."}, "notes": ["A carrier's mass is the harmonic mean over directions.", "The distance to the next band is the least at one k-point, among the states within 0.1 eV of the edge.", "The remaining notes are on the crystal's structure and ground state.", "The gap of a halide in r²SCAN is typically 25 to 35% too narrow, by our tests."], "structure": {"cell": {"a": 6.274, "c": 7.688}, "sites": [["Rb", "1a", 0, 0, 0], ["Rb", "2d", "1/3", "2/3", 0.3378], ["Ca", "2d", "1/3", "2/3", 0.8337], ["Cd", "1b", 0, 0, 0.5], ["F", "3e", 0.5, 0, 0], ["F", "6i", 0.1666, 0.8334, 0.6659]], "relaxed_in": "r²SCAN", "starting_structure": "a calculated one from the Alexandria database"}, "values": {"electron_mass_mₑ": 0.61, "electron_masses_by_direction_mₑ": {"in the ab plane": 0.6, "along c": 0.62}, "electron_density_of_states_mass_mₑ": 0.6, "effective_density_of_conduction_states_at_300_K_per_cm3": 1.2e+19, "conduction_bottom_at": "Γ", "distance_to_the_next_conduction_band_eV": 2.55, "hole_mass_mₑ": 7.2, "hole_masses_by_direction_mₑ": {"in the ab plane": 7.0, "along c": 7.7}, "hole_density_of_states_mass_mₑ": 18, "effective_density_of_valence_states_at_300_K_per_cm3": 2e+21, "valence_top_at": "A", "distance_to_the_next_valence_band_eV": 0.0}, "ground_state": {"method": "r²SCAN", "program": "dft", "energy_above_hull_meV_per_atom": 0, "magnetic_order": "none"}, "notes_on_the_results": {"notes": ["Two bands meet at the valence top, to within 5 meV."]}, "run_times": {"this_property": ["r²SCAN single point with band energies (15 atoms, 36 k-points, bands at 38 k-points): 21 s on 4 vCPUs (Intel Xeon).", "r²SCAN single point with band energies, 4 runs (15 atoms, 36 k-points): from 7 s (bands at 97 k-points) to 36 s (bands at 229 k-points) on 16 vCPUs, summing to 74 s.", "BoltzTraP2, band interpolation and Boltzmann transport (15 atoms, 3 bands, 324 irreducible k-points): 3 s on 4 vCPUs (AMD EPYC).", "Together these used 21 vCPU-minutes."]}}